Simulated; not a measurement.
{"formula": "SrMg2Au2", "space_group": "I4/mmm", "property": "optical response and colour of a metal", "method": {"name": "r²SCAN", "program": "dft", "known_error": "In our tests on 21 metals, its reflectance near 633 nm missed the measured one by 4 percentage points in the median, but by 19 to 28 in copper, TiN and AuAl₂, and in an earlier test by 38 in VN."}, "notes": ["The spectrum is that of independent particles, without local fields or spin–orbit coupling. The free electrons' damping isn't calculated, but taken as 0.1 eV. The transitions between bands are smeared by 0.1 eV, and their lifetimes, which would smooth peaks and dips, are left out.", "A reflectance is a flat surface's at normal incidence, and the colour is that of its mirror reflection in daylight. They and ε are means over polarisations. The film is free-standing and has that mean ε, and the sunlight is AM1.5G. The sphere is far smaller than the wavelength, and a value for a range is a mean over photon energy. The dip is the lowest clear local minimum from 390 to 750 nm, and its place is only rough.", "r²SCAN puts the filled d bands of Au too high, so any transitions from them begin too low, in a true metal by some tenths of an eV.", "The lowest plasmon is taken as the first energy at which ε₁ rises through zero with an ε₂ under 2, or under 5 if that zero is sharp. The strongest peak of energy loss can lie far higher. Over 8 eV ε₁ often grazes zero, so the plasmon can be many eV wide, and another zero could have counted. Its energy hasn't been tested against measurement."], "structure": {"cell": {"a": 4.369, "c": 12.386}, "sites": [["Sr", "2a", 0, 0, 0], ["Mg", "4d", 0, 0.5, 0.25], ["Au", "4e", 0, 0, 0.3857]], "relaxed_in": "r²SCAN", "starting_structure": "a calculated one from the Open Quantum Materials Database"}, "values": {"unscreened_plasma_energy_of_free_electrons_eV": 5.56, "least_unscreened_plasma_energy_over_polarisations_eV": 5.38, "polarisation_of_plasmon_and_onset": "none, as they are those of the mean ε", "lowest_plasmon_eV": 8.27, "interband_onset_eV": null, "reflectance_percent": {"450 nm": 71, "550 nm": 75, "633 nm": 70, "650 nm": 69}, "permittivity_at_633_nm": {"ε1": -13, "ε2": 14}, "dip_in_reflectance": {"wavelength_nm": 670, "reflectance_percent": 68}, "interband_ε2": {"0.5 eV": 39, "0.75 eV": 59, "1 eV": 39, "1.25 eV": 24, "1.5 eV": 18, "2 eV": 14, "3 eV": 3.7, "5 eV": 3.6}, "plasmonic_quality_−ε1/ε2_at_633_nm": 0.87, "colour_CIELAB": {"L*": 89, "a*": -3, "b*": 2, "C*": 4}, "sunlight_absorbed_by_an_opaque_piece_percent": 25, "daylight_through_a_10_nm_film_percent": 33, "width_of_hyperbolic_range_eV": 0.0, "absorption_of_a_small_sphere_in_water_um2_per_um3": {"400 to 700 nm": 26, "700 to 1350 nm": 4.5}, "mean_interband_ε2_from_800_to_2500_nm": 37}, "ground_state": {"method": "r²SCAN", "program": "dft", "energy_above_hull_meV_per_atom": 0, "magnetic_order": "none"}, "notes_on_the_results": {"notes": ["The free electrons' plasma energy is 5.56 eV (5.7 across c and 5.4 along c). The mean ε₁ first rises through zero at 4.40 eV, but with an ε₂ of 2.6 that is too damped to count as a plasmon. With such a loss a zero counts only if its width is under a fifth of its energy, and this one's width is 1.74 eV. The lowest zero that is sharp, or has little loss, is the plasmon at 8.27 eV. By axis, the lowest plasmons are: none under 8 eV (a zero at 4.15 eV is too damped) across c and 7.80 eV (a zero at 0.60 eV is too damped) along c.", "Up to 8 eV, the mean ε₂ of the transitions between bands has local peaks of 61 at 0.8 eV and 4.7 at 5.4 eV. It is already over 1 at 0.3 eV, the lowest energy that is looked at, so no onset is given. A clear window, in which it stays under 1 just above the plasmon, is looked for only where the plasmon lies under 5 eV.", "At 633 nm, by axis, ε is −8.6 + 17i across c and −20 + 9.6i along c. Depending on the polarisation, it reflects 63% across c and 84% along c, a contrast of 21 points.", "Between 0.5 and 5 eV, a small sphere of it in water absorbs with its most prominent peak at 3.76 eV, where its cross-section for each volume is 133 μm² per μm³ and ε is −3.8 + 2.4i for the polarisation that absorbs most. The sphere's plasmon needs ε₁ near −3.5 and a small ε₂.", "From 4.15 eV to 5.06 eV, ε₁ is negative for one polarisation and positive for another, and that is the widest of several such stretches. But to count as hyperbolic it has to be larger in size than ε₂ in both, and no such range is 0.05 eV wide. Within that stretch it comes nearest at 4.56 eV, where ε is 0.99 + 3.2i across c and −1.1 + 2.6i along c."]}, "run_times": {"this_property": ["r²SCAN single point with independent-particle optics (5 atoms, 512 k-points, 39 empty bands, k·p interpolation between the k-points): 8.2 min on 4 vCPUs (AMD EPYC)."]}}